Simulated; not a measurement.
{"film": "amorphous HfSiO₄", "gas": "He", "method": "Plane-wave PAW DFT in VASP 6.6.1, at Γ, in fixed periodic cells with one neutral molecule or atom of the gas. The learned potential PET-MAD-S 1.6, with D3, proposed the sites and paths, and chose the optimiser's steps. Any structure here was then relaxed on r²SCAN+rVV10's own forces, with a cutoff of 400 eV and VASP's standard PAW datasets for most non-metals. Those settings also gave the vibrations, and leave multiple bonds such as N₂'s about 1% too long. Energies are single points at those structures, with more accurate datasets and a cutoff of 600 eV, in r²SCAN+rVV10, rev-vdW-DF2, PBE0-D3(BJ) and r²SCAN. The last lacks long-range dispersion, and any of them may prefer another site or path than the first's. Spin is assumed to be absent. Energies have no zero-point or thermal term, unless they say so.", "cells": "The film is modelled by 6 periodic cells, with no surface, which were chosen from 8 for a low energy, a wide gap and few dangling bonds. First the learned potential PET-MAD-S 1.6 quenched them from the melt at a median of about 70 K/ps, with springs to keep hot anions from pairing. r²SCAN, in an earlier build of our DFT code, then aged each by keeping whichever of over 100 local disturbances lowered it, and r²SCAN+rVV10 relaxed it to zero stress. This case tried 5 of them, with their atoms relaxed again in VASP.", "check_against_measurements": "This case has no verdict of its own. r²SCAN+rVV10's medians, with zero-point energy, were compared with measurements by marks that were set beforehand. Plain, melt-quenched amorphous SiO₂ passes, against silica glass. For He, Ne, H₂, O₂, Ar and N₂ the barriers to diffusion are off by 0.11 eV (14%) on average, and the permeabilities, at 200 to 1,000 °C, by a factor of 5. With Kr too, the permeabilities' activation energies are off by 0.16 eV (19%). Ar's barriers are too high, and O₂'s and N₂'s too low. SiO₂ of ordinary density that was built by bond switching is too open: its permeabilities are about 30 times too high, and their activation energies just miss their mark of 25%. A looser set of four barriers to diffusion, whose real films may differ from these cells, is off by 44%, and misses its mark of 35%. He's in amorphous ZrSiO₄ is within 1%, and water's is too low by under 10% in SiO₂ and by about a quarter in porous SiCOH, but H₂'s in hydrogenated carbon is six times too high. Against membranes that probably have pores or defects, with no mark, the activation energies of He and H₂ in SiC:H are six to eight times too high, and in the most methylated SiCOH, He's is about 20% too high and CO₂'s a third of the measured one. So a deposited film may pass a gas far more easily than these cells do.", "known_errors": "These are of the barrier to permeation in r²SCAN+rVV10, with percentages of the values' mean size. A case's cells scatter by 0.42 eV (37%) on average, as a standard deviation, so a median of five is itself rough. In cells of 22 films, nearly all of light elements, eight k-points or single points in a second code (our DFT code) each moved it by under 0.01 eV (under 1%) on average. Relaxing at the final settings moved it by 0.02 eV (1%), mostly through one cell that fell by a fifth. In the learned potential, eight copies of the cell with one molecule lowered it by 0.04 eV (3%) on average, and by up to 0.12 eV, in the 20 that converged. A harder search from another seed gave the same value, to 0.03 eV, in 24 of 28 cells, a lower one in two, a higher one in one, and no path in one. ", "film_alone": {"atoms_in_a_cell": {"Hf": 18, "O": 72, "Si": 18}, "density_g_per_cm3": 5.44, "median_gap_at_Γ_eV": {"r²SCAN+rVV10": 4.67, "rev-vdW-DF2": 4.16, "PBE0-D3(BJ)": 6.6, "r²SCAN": 4.69}}, "definitions": "A cell's path is the lowest that was found on which the gas can go on without end, in any one direction, through the periodic film. A window is a narrow place between two voids, and a top is a maximum of the energy along a path. The barrier to permeation is the highest top's energy minus the free gas's, and is negative where the whole path lies below that. The barrier to diffusion is that top's energy minus the cell's lowest site's, for a gas that has come to equilibrium among the sites. The gas has to stay whole, with no new covalent bond, though it may bind to a metal's ion, and H₂O, NH₃, HF and H₂ to any cation. Nothing here includes pinholes, cracks, grain boundaries, pores wider than a cell or transport after a reaction, any of which can carry far more in a real film. The potential searched the windows, dropping any hop in which the gas reacts, and it alone shows that a path joins up. DFT converged those of its tops that could be the highest, and their rivals, and then relaxed to both sides of the highest. A ring is a loop of the film's bonds at that top. The gas is followed in straight lines from the top to the minima on both sides, and may cross the smallest ring well before or after the top, which counts only if that ring is still whole. A larger ring is also named if one was found around the gas at the top. A top's lowest vibration is taken for the one along the path, and is left out. The gas's vibrations are harmonic, with the film held. One whose force constant is negative or under 0.05 eV/Å² is listed as soft, and is raised to that wherever it's used. The film's strain energy is that of its atoms as they stand, with the gas taken away, minus the relaxed film's. Two of the film's atoms count as bonded up to 0.33 Å beyond their covalent radii's sum, but not a metal to a metal, Si or Ge, nor two cations that only share an edge. A bond is listed as broken or made only if their distance also changes by more than 0.5 Å.", "cells_with_a_value": 5, "median_barrier_to_permeation_eV": {"r²SCAN+rVV10": 0.47, "rev-vdW-DF2": 0.53, "PBE0-D3(BJ)": 0.5, "r²SCAN": 0.53}, "methods_with_dispersion_agree_on_that": {"on_the_sign": true, "spread_eV": 0.06, "as_a_percent_of_r²SCAN+rVV10's": 13}, "median_barrier_to_diffusion_eV": {"r²SCAN+rVV10": 0.5, "rev-vdW-DF2": 0.55, "PBE0-D3(BJ)": 0.53, "r²SCAN": 0.51}, "r²SCAN+rVV10's_medians_with_the_gas's_zero-point_energy_eV": {"permeation": 0.52, "diffusion": 0.53}, "rough_permeability": {"about": "By transition-state theory at each cell's highest top alone: (kT/h) × (q_top/q_gas) × exp(−E/kT) × L²/(3V) ÷ RT. E is the barrier to permeation with no zero-point energy, L the path's repeat and V the cell's volume. q_top is the partition function of the gas's vibrations there, less the lowest, and q_gas the free ideal gas's in a unit volume, both from the bottoms of their wells. Every method takes r²SCAN+rVV10's vibrations. For a dilute gas, the flux through a film is this times the difference in pressure, divided by the thickness. It leaves out other paths and tops, tunnelling, the film's own motion and any change in the film on heating. It's therefore uncertain by a power of ten at best, and by many where the barrier is high, the film is cold or the cells differ.", "median_log10_of_mol_per_m_s_Pa": {"25 °C": {"r²SCAN+rVV10": -21.7, "rev-vdW-DF2": -22.6, "PBE0-D3(BJ)": -22.2, "r²SCAN": -22.8}, "200 °C": {"r²SCAN+rVV10": -18.6, "rev-vdW-DF2": -19.2, "PBE0-D3(BJ)": -18.9, "r²SCAN": -19.3}, "400 °C": {"r²SCAN+rVV10": -17.0, "rev-vdW-DF2": -17.4, "PBE0-D3(BJ)": -17.2, "r²SCAN": -17.5}, "900 °C": {"r²SCAN+rVV10": -15.3, "rev-vdW-DF2": -15.6, "PBE0-D3(BJ)": -15.5, "r²SCAN": -15.6}}, "r²SCAN+rVV10's_in_each_cell": {"25 °C": [-22.1, -21.7, -26.0, -17.5, -18.5], "200 °C": [-18.8, -18.6, -21.3, -15.9, -16.5], "400 °C": [-17.2, -17.0, -19.0, -15.1, -15.5], "900 °C": [-15.4, -15.3, -16.6, -14.2, -14.4]}}, "by_cell": {"cell 1": {"search": "The potential tried 73 windows and relaxed 26 hops among 19 sites, in 11,632 force calls. The path repeats after 11.0 Å. DFT was run at 2 of its 7 tops, and at 2 of rival paths.", "highest_top": {"energy_above_the_free_gas_eV": {"r²SCAN+rVV10": 0.5, "rev-vdW-DF2": 0.55, "PBE0-D3(BJ)": 0.51, "r²SCAN": 0.55}, "r²SCAN+rVV10": {"it_is": "a converged saddle", "zero-point_energy_above_the_free_gas's_eV": 0.05, "gas's_wavenumbers_per_cm": [260, 590], "nearest_contacts_Å": "He···O 2.18, He···O 2.31, He···O 2.36, He···Si 2.51, He···O 2.54, He···O 2.70", "gas's_Bader_charge": -0.02, "from_its_centre_to_the_untouched_film's_nearest_atom_Å": 1.93, "film's_largest_move_Å": "O 0.26", "film's_strain_energy_eV": 0.13, "film's_bonds_changed": "none", "film's_atoms_within_4_Å_of_that_centre": "O 1.62 1.44 0.23; O -0.88 -2.03 0.66; O -1.50 -0.90 -1.58; Si -2.11 -1.36 -0.12; O -1.00 2.33 0.07; O 1.53 -2.09 -0.74; Si 0.56 2.66 0.41; O -2.69 -0.04 0.61; Si 0.47 -2.82 0.23; Si 2.75 0.74 1.12; O 2.10 0.32 2.53; Hf -2.91 1.80 0.01; Si -2.17 0.02 -2.72; O 3.53 -0.53 0.39; O 1.22 -3.01 1.66; O -1.12 1.08 -3.33; O 0.66 3.11 1.97; O -3.25 0.97 -1.94"}}, "barrier_to_diffusion_eV": {"r²SCAN+rVV10": 0.52, "rev-vdW-DF2": 0.58, "PBE0-D3(BJ)": 0.54, "r²SCAN": 0.53}, "the_step_across_that_top_in_r²SCAN+rVV10": {"gas's_move_Å": 5.7, "film's_largest_move_Å": 0.1, "smallest_ring_found_that_the_gas_passes_through": "Hf₂Si₄O₆", "top_above_the_minima_on_its_two_sides,_at_the_relaxations'_settings_eV": [0.52, 0.39]}}, "cell 2": {"search": "The potential tried 72 windows and relaxed 15 hops among 18 sites, in 7,072 force calls. The path repeats after 11.3 Å. DFT was run at 1 of its 6 tops, and at 0 of rival paths.", "highest_top": {"energy_above_the_free_gas_eV": {"r²SCAN+rVV10": 0.47, "rev-vdW-DF2": 0.53, "PBE0-D3(BJ)": 0.5, "r²SCAN": 0.53}, "r²SCAN+rVV10": {"it_is": "a converged saddle", "zero-point_energy_above_the_free_gas's_eV": 0.05, "gas's_wavenumbers_per_cm": [300, 540], "nearest_contacts_Å": "He···O 2.28, He···O 2.29, He···O 2.44, He···O 2.65, He···Si 2.70, He···O 2.73", "gas's_Bader_charge": -0.03, "from_its_centre_to_the_untouched_film's_nearest_atom_Å": 2.01, "film's_largest_move_Å": "O 0.28", "film's_strain_energy_eV": 0.13, "film's_bonds_changed": "none", "film's_atoms_within_4_Å_of_that_centre": "O 0.08 1.70 -1.51; O 0.34 -1.97 1.11; O -1.86 1.44 0.63; O 2.61 -0.13 -0.42; Si -0.46 -1.30 2.32; O 0.40 0.02 2.70; Hf 1.56 0.69 -2.16; Si -2.68 0.09 0.85; Hf 1.77 -2.21 -0.14; O 1.19 -1.47 -2.15; O -1.96 -0.83 1.96; O -2.95 -0.83 -0.44; Hf -1.64 2.56 -0.98; O -1.61 0.29 -3.54; Si 0.40 1.20 3.78"}}, "barrier_to_diffusion_eV": {"r²SCAN+rVV10": 0.5, "rev-vdW-DF2": 0.55, "PBE0-D3(BJ)": 0.53, "r²SCAN": 0.51}, "the_step_across_that_top_in_r²SCAN+rVV10": {"gas's_move_Å": 5.5, "film's_largest_move_Å": 0.1, "smallest_ring_found_that_the_gas_passes_through": "Hf₃Si₂O₅", "top_above_the_minima_on_its_two_sides,_at_the_relaxations'_settings_eV": [0.34, 0.47]}}, "cell 3": {"search": "The potential tried 74 windows and relaxed 23 hops among 20 sites, in 9,549 force calls. The path repeats after 11.5 Å. DFT was run at 1 of its 3 tops, and at 3 of rival paths.", "highest_top": {"energy_above_the_free_gas_eV": {"r²SCAN+rVV10": 0.71, "rev-vdW-DF2": 0.79, "PBE0-D3(BJ)": 0.71, "r²SCAN": 0.76}, "r²SCAN+rVV10": {"it_is": "a converged saddle", "zero-point_energy_above_the_free_gas's_eV": 0.07, "gas's_wavenumbers_per_cm": [420, 660], "nearest_contacts_Å": "He···O 2.16, He···Hf 2.21, He···O 2.24, He···O 2.27, He···O 2.34, He···Si 2.52", "gas's_Bader_charge": -0.02, "from_its_centre_to_the_untouched_film's_nearest_atom_Å": 1.92, "film's_largest_move_Å": "O 0.27", "film's_strain_energy_eV": 0.18, "film's_bonds_changed": "none", "film's_atoms_within_4_Å_of_that_centre": "O -0.11 0.76 -2.02; Hf 0.91 0.32 1.99; O -0.65 -0.85 1.97; O 2.15 -0.32 0.65; O -2.25 0.23 -0.60; Si -1.50 1.35 -1.51; O -1.32 2.73 -0.68; O 0.67 2.31 1.98; Hf 0.86 -0.45 -3.25; Si -3.52 0.10 0.36; O 1.76 -2.06 -2.46; Si 3.48 -1.13 0.31; Hf -2.23 -0.43 2.97; O -3.21 1.21 1.61; O -3.48 -1.21 1.32"}}, "barrier_to_diffusion_eV": {"r²SCAN+rVV10": 0.76, "rev-vdW-DF2": 0.85, "PBE0-D3(BJ)": 0.77, "r²SCAN": 0.77}, "the_step_across_that_top_in_r²SCAN+rVV10": {"gas's_move_Å": 4.6, "film's_largest_move_Å": 0.1, "smallest_ring_found_that_the_gas_passes_through": "Hf₃Si₄O₇", "top_above_the_minima_on_its_two_sides,_at_the_relaxations'_settings_eV": [0.61, 0.75]}}, "cell 4": {"search": "The potential tried 72 windows and relaxed 16 hops among 22 sites, in 7,431 force calls. The path repeats after 11.8 Å. DFT was run at 2 of its 5 tops, and at 0 of rival paths.", "highest_top": {"energy_above_the_free_gas_eV": {"r²SCAN+rVV10": 0.23, "rev-vdW-DF2": 0.3, "PBE0-D3(BJ)": 0.24, "r²SCAN": 0.29}, "r²SCAN+rVV10": {"it_is": "a converged saddle", "zero-point_energy_above_the_free_gas's_eV": 0.05, "gas's_wavenumbers_per_cm": [300, 440], "nearest_contacts_Å": "He···O 2.39, He···O 2.40, He···O 2.51, He···O 2.54, He···O 2.59, He···O 2.75", "gas's_Bader_charge": -0.02, "from_its_centre_to_the_untouched_film's_nearest_atom_Å": 2.28, "film's_largest_move_Å": "O 0.12", "film's_strain_energy_eV": 0.03, "film's_bonds_changed": "none", "film's_atoms_within_4_Å_of_that_centre": "O 0.04 -1.20 -2.06; O -0.23 0.97 2.18; O 2.13 0.91 0.97; O -1.82 -1.71 -0.46; O 1.87 0.73 -1.64; O -2.50 1.12 -0.26; Hf -2.00 -0.11 -2.02; Si 1.19 1.70 2.10; Hf -2.13 0.93 1.84; Si 1.43 -0.51 -2.60; Si 2.71 1.38 -0.46; O -0.79 1.19 -2.85; O -2.51 -1.02 1.97; Si -2.66 -2.17 0.87; O 1.03 3.17 1.39; Hf -1.03 -3.01 -1.96; O 2.66 -1.55 -2.55"}}, "barrier_to_diffusion_eV": {"r²SCAN+rVV10": 0.28, "rev-vdW-DF2": 0.36, "PBE0-D3(BJ)": 0.3, "r²SCAN": 0.29}, "the_step_across_that_top_in_r²SCAN+rVV10": {"gas's_move_Å": 4.9, "film's_largest_move_Å": 0.1, "smallest_ring_found_that_the_gas_passes_through": "Hf₂Si₃O₅", "top_above_the_minima_on_its_two_sides,_at_the_relaxations'_settings_eV": [0.28, 0.16]}}, "cell 5": {"search": "The potential tried 71 windows and relaxed 8 hops among 21 sites, in 4,471 force calls. The path repeats after 11.7 Å. DFT was run at 2 of its 3 tops, and at 0 of rival paths.", "highest_top": {"energy_above_the_free_gas_eV": {"r²SCAN+rVV10": 0.29, "rev-vdW-DF2": 0.34, "PBE0-D3(BJ)": 0.3, "r²SCAN": 0.35}, "r²SCAN+rVV10": {"it_is": "a converged saddle", "zero-point_energy_above_the_free_gas's_eV": 0.05, "gas's_wavenumbers_per_cm": [240, 490], "nearest_contacts_Å": "He···O 2.29, He···O 2.38, He···O 2.39, He···O 2.68, He···O 2.72, He···Si 2.86", "gas's_Bader_charge": -0.02, "from_its_centre_to_the_untouched_film's_nearest_atom_Å": 2.0, "film's_largest_move_Å": "O 0.29", "film's_strain_energy_eV": 0.08, "film's_bonds_changed": "none", "film's_atoms_within_4_Å_of_that_centre": "O -1.52 1.62 -0.58; O 2.33 -0.48 0.19; O 0.53 -2.23 0.69; O -2.24 -0.88 -1.18; O 0.47 2.54 0.85; Si -2.72 0.57 -0.66; Hf 1.89 -1.26 1.99; Si -0.96 2.88 0.21; O 0.00 -1.24 2.89; O -3.16 0.33 0.89; O 0.35 -2.43 -2.43; Si 3.46 0.61 -0.07; O 2.34 0.65 2.62; Hf -1.54 -1.92 -2.66; Hf 1.06 -3.50 -0.82; Hf 1.92 2.64 2.13; Hf -0.52 -3.19 2.18; O 1.66 3.20 -1.54; O 1.54 1.35 -3.38; O 3.47 1.09 -1.64"}}, "barrier_to_diffusion_eV": {"r²SCAN+rVV10": 0.34, "rev-vdW-DF2": 0.4, "PBE0-D3(BJ)": 0.36, "r²SCAN": 0.37}, "the_step_across_that_top_in_r²SCAN+rVV10": {"gas's_move_Å": 2.8, "film's_largest_move_Å": 0.1, "smallest_ring_found_that_the_gas_passes_through": "Hf₄Si₂O₆", "top_above_the_minima_on_its_two_sides,_at_the_relaxations'_settings_eV": [0.09, 0.23]}}}, "run_times": ["r²SCAN+rVV10 relaxation and vibrations of the free gas, in VASP (1 atoms): 45 s on 16 vCPUs (AMD EPYC).", "single points in r²SCAN+rVV10, then rev-vdW-DF2, then r²SCAN, then PBE0-D3(BJ), in VASP, 16 runs (1 to 109 atoms): 185 to 4,528 s each on 16 vCPUs (AMD EPYC, Intel Xeon).", "r²SCAN+rVV10 relaxation of the film alone, in VASP, 5 runs (108 atoms): 361 to 947 s each on 16 vCPUs (AMD EPYC).", "the search for sites and paths with the learned potential PET-MAD-S 1.6, 5 runs (109 atoms): 664 to 1,945 s each on 16 vCPUs (AMD EPYC).", "r²SCAN+rVV10 relaxation of the gas at a site, in VASP, 20 runs (109 atoms): 177 to 728 s each on 16 vCPUs (AMD EPYC, Intel Xeon).", "r²SCAN+rVV10 search for the saddle at a top, in VASP, 13 runs (109 atoms): 331 to 1,646 s each on 16 vCPUs (AMD EPYC, Intel Xeon).", "r²SCAN+rVV10 relaxations from both sides of the highest top, in VASP, 5 runs (109 atoms): 1,069 to 1,997 s each on 16 vCPUs (AMD EPYC).", "single points in r²SCAN+rVV10, in VASP, 10 runs (108 atoms): 308 to 838 s each on 16 vCPUs (AMD EPYC, Intel Xeon).", "r²SCAN+rVV10 vibrations of the gas in the held film, in VASP, 10 runs (109 atoms): 342 to 768 s each on 16 vCPUs (AMD EPYC, Intel Xeon)."]}